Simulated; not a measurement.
{"formula": "AgNiAlF6", "space_group": "P-31c", "property": "relaxed structure and formation energy", "method": {"name": "r²SCAN+U (U = 2.4 eV on Ni)", "program": "dft", "known_error": "On oxides and halides with a U in our tests, it missed measured formation enthalpies by 0.03 eV per atom and volumes by 1% on average. Its competing phases and elements may have used any of our builds. Put on one zero, their energies agreed within 0.13 meV per atom in nine of ten, but about one magnetic run in fifty ended in another state."}, "notes": ["A learned potential took the relaxation's first steps, and DFT finished it. No distortion of lower symmetry was looked for, except any that an order of spins or orbitals brings, so the crystal may be unstable against one.", "The hull is built from a list of measured and predicted phases of these elements, in the same method. Most of those were relaxed by a learned potential and then loosely by DFT, which in a few left the potential's cell as it was.", "The energies of the metals with a U, and of O₂, F₂ and Cl₂, each have a shift that is fitted to measured formation enthalpies.", "In our tests on fluorides of Cr and Co, the method favoured the metal's higher valence by about 0.2 eV per metal atom, which bears on the energy above the hull.", "The formation energy is relative to fcc Ag, Ni's fitted energy, fcc Al and F₂'s fitted energy.", "Our list of phases has no other structure of this formula, so none was compared.", "In our tests on five chlorides and bromides, the gap in r²SCAN with a U was up to 1.5 eV too narrow. We have tested no fluoride, whose gap may be several eV too narrow.", "r²SCAN+U can choose the wrong magnetic order, or give one to a crystal that really has none."], "caution": "Some of these results are doubtful; see the notes after them.", "structure": {"cell": {"a": 5.107, "c": 10.384}, "sites": [["Ag", "2b", 0, 0, 0], ["Ni", "2c", "1/3", "2/3", 0.25], ["Al", "2d", "2/3", "1/3", 0.25], ["F", "12i", 0.0284, 0.385, 0.6517]], "relaxed_in": "r²SCAN+U (U = 2.4 eV on Ni)", "before_relaxation": {"source": "a calculated one from the Alexandria database", "space_group": "P-31c", "cell": {"a": 5.183, "c": 10.531}, "sites": [["Ag", "2b", 0, 0, 0], ["Ni", "2c", "1/3", "2/3", 0.25], ["Al", "2d", "2/3", "1/3", 0.25], ["F", "12i", 0.0281, 0.3866, 0.6521]]}}, "values": {"formation_energy_eV_per_atom": -2.734, "energy_above_hull_meV_per_atom": 36, "band_gap_eV": 3.29, "gap_is_direct": true, "least_direct_gap_eV": 3.29, "density_g_per_cm3": 4.35, "volume_Å3_per_atom": 13.03, "magnetic_order": "ferromagnetic", "kind_of_order_is_decided_in_this_method": false, "net_moment_μB_per_formula_unit": 2.0, "dimensions_of_bonding": 3, "is_polar": false, "nearest_neighbours_Å": {"Al–F": 1.82, "Ni–F": 2.01, "Ag–F": 2.47}, "neighbours": {"Ag": "6 F at 2.47 Å [AgF₆ octahedron, angles 84 to 96°]", "Ni": "6 F at 2.01 Å [NiF₆ octahedron, angles 74 to 96°]", "Al": "6 F at 1.82 Å [AlF₆ octahedron, angles 84 to 93°]", "F": "1 Al at 1.82 Å, 1 Ni at 2.01 Å (Al–F–Ni 101°) and 1 Ag at 2.47 Å"}, "shortest_distances_of_other_pairs_Å": {"Ni–Al": 2.95, "Ag–Ni": 3.93, "Ag–Al": 3.93}, "lowest_mixture_of_other_formulas": [{"formula": "Ag2AlF5", "space_group": "Immm", "share_of_atoms": 0.444, "formation_energy_eV_per_atom": -2.558, "structure_is_from": "Alexandria"}, {"formula": "NiF2", "space_group": "P4_2/mnm", "share_of_atoms": 0.333, "formation_energy_eV_per_atom": -2.309, "structure_is_from": "the Materials Project"}, {"formula": "AlF3", "space_group": "R-3c", "share_of_atoms": 0.222, "formation_energy_eV_per_atom": -3.886, "structure_is_from": "the Materials Project"}], "energy_above_that_mixture_meV_per_atom": 36}, "notes_on_the_results": {"notes": ["The lowest orders that were compared lie within 1 meV per magnetic atom of each other, so in this method the crystal would order only below about 10 K, if at all, unless other pairs of spins couple more strongly.", "Through its 6 F, Ag shares corners with 6 Ni and 6 Al. Through its 6 F, Ni shares edges with 3 Al, and corners with 6 Ag. Through its 6 F, Al shares edges with 3 Ni, and corners with 6 Ag.", "The magnetic order is undecided, since the lowest states are too close to rank with confidence.", "Occupations of the d shells' natural orbitals, out of 1 for each spin, with U = 2.4 eV on Ni: Ni, majority 1.00 × 5 and minority 1.00 × 3, 0.10 × 2.", "The band gap is direct, at Γ. Both edges of the gap belong to the majority spin."]}, "run_times": {"relaxation_and_ground_state": ["The learned potential PET-OMat, first guess at the structure, which DFT may not use (18 atoms): 12 s on 4 vCPUs (AMD EPYC).", "r²SCAN+U single point, 6 runs (18 atoms): from 9 s (48 k-points, light settings) to 17 s (96 k-points, spin-polarised, light settings) on 4 vCPUs (AMD EPYC), summing to 86 s.", "r²SCAN+U single point, 6 runs (spin-polarised): from 12 s (36 atoms, 50 k-points, light settings) to 22 s (36 atoms, 48 k-points, light settings) on 16 vCPUs (AMD EPYC), summing to 97 s.", "r²SCAN+U relaxation (18 atoms, 48 k-points, spin-polarised, 7 steps): 14 s on 16 vCPUs (AMD EPYC).", "r²SCAN+U single point with band energies, 2 runs (18 atoms, 256 k-points, spin-polarised): 11 s (bands at 33 k-points) and 13 s (bands at 35 k-points) on 16 vCPUs (AMD EPYC).", "Together these used 43 vCPU-minutes."]}}